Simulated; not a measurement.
{"formula": "Li4CrO5", "space_group": "C2/c", "property": "band gap", "method": {"name": "HSE06, without phonons or spin–orbit coupling, but for the values that name the coupling", "program": "dft", "known_error": "We have no test on chromates, and in our tests on 35 oxides of other early transition metals with wide gaps, HSE06 lay 1.0 eV above the measured edge of absorption on average."}, "notes": ["The chromate ion also absorbs light below this gap, by an excitation within the ion, so the gap is no edge of absorption.", "Coordinates of k are in the reciprocal axes of the conventional cell."], "caution": "The crystal's structure or ground state is in some doubt; see the notes after the results.", "structure": {"cell": {"a": 8.582, "b": 5.732, "c": 7.72, "beta": 98.07}, "sites": [["Li", "8f", 0.1082, 0.1711, 0.4452], ["Li", "8f", 0.1988, 0.3364, 0.1485], ["Cr", "4e", 0, 0.6704, 0.25], ["O", "4e", 0, 0.371, 0.25], ["O", "8f", 0.0884, 0.18, 0.9285], ["O", "8f", 0.1837, 0.3306, 0.6593]], "relaxed_in": "r²SCAN", "starting_structure": "a calculated one from the Materials Project"}, "values": {"band_gap_eV": 2.56, "gap_type": "indirect", "valence_top_at": "Γ", "conduction_bottom_at": "zone-boundary point k = (0.5, 0.5, 0)", "least_direct_gap_eV": 2.63, "least_direct_gap_at": "Γ", "band_gap_with_spin_orbit_eV": 2.56}, "ground_state": {"method": "r²SCAN", "program": "dft", "energy_above_hull_meV_per_atom": 22, "band_gap_eV": 1.46, "magnetic_order": "none"}, "notes_on_the_results": {"notes": ["Spin–orbit coupling doesn't change the gap in r²SCAN on this structure, and so is taken not to change HSE06's.", "The remaining notes are on the crystal's structure and ground state.", "Learned potentials relaxed some other structures of this formula and put them higher, and DFT didn't calculate them, so one may still be lower."]}, "run_times": {"this_property": ["HSE06 single point with band energies (20 atoms, 108 k-points, bands at 6 k-points): 32 s on 16 vCPUs (AMD EPYC).", "r²SCAN+SOC single point with band energies (20 atoms, 48 k-points, with a search for the band edges over many further k-points): 13 s on 16 vCPUs (Intel Xeon).", "Together these used 12 vCPU-minutes.", "Of these, the runs added for a study of the band edges with spin–orbit coupling (methods run: r²SCAN+SOC) used 3.5 vCPU-minutes.", "A calculation may also rest on runs that weren't added for it."]}}